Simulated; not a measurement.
{"formula": "BaTiSi3O9", "space_group": "P-6c2", "property": "relaxed structure and ground state", "method": {"name": "AM05", "program": "VASP 6.6.1", "in_general": "The crystal is relaxed with density functional theory in VASP, a plane-wave PAW code, using AM05, a GGA functional, with spin. DFT starts from a learned potential's guess (PET-MAD or PET-OMat) where that lies near the starting structure, and from the starting structure too where the guess goes far. A few collinear magnetic orders are tried wherever a moment survives, and the relaxation keeps the starting symmetry unless such an order lowers it. All this is at 0 K, for perfectly ordered crystals, without zero-point energy, spin–orbit coupling, a Hubbard U or long-range dispersion forces. VASP gives the energies, forces and stresses, and our own optimiser moves the atoms and the cell, with the stress corrected for the finite cutoff."}, "values": {"volume_Å3_per_atom": 13.47, "density_g_per_cm3": 3.64, "band_gap_eV": 3.27, "least_direct_gap_eV": 3.3, "magnetic_order": "none"}, "structure": {"cell": {"a": 6.654, "c": 9.835}, "sites": [["Ba", "2a", 0, 0, 0], ["Ti", "2c", "1/3", "2/3", 0], ["Si", "6k", 0.447, 0.0435, 0.25], ["O", "6k", 0.4109, 0.2722, 0.25], ["O", "12l", 0.0979, 0.42, 0.1126]], "relaxed_in": "AM05", "starting_structure": "a measured one from the Crystallography Open Database", "before_relaxation": {"space_group": "P-6c2", "cell": {"a": 6.641, "c": 9.759}, "sites": [["Ba", "2a", 0, 0, 0], ["Ti", "2c", "1/3", "2/3", 0], ["Si", "6k", 0.4484, 0.0439, 0.25], ["O", "6k", 0.4132, 0.2726, 0.25], ["O", "12l", 0.0969, 0.4213, 0.1128]]}}, "measured": ["Measured at an unlisted temperature: a = 6.641 Å and c = 9.759 Å (Fischer, Zeitschrift für Kristallographie 129, 222, 1969; COD 9008168). The relaxed volume is 1.2% larger. In the measured cell, the relaxed fractional coordinates put every atom within 0.02 Å of its measured place."], "notes_on_the_results": {"notes": ["Relaxed BaTiSi₃O₉: space group P-6c2, 28 atoms in the primitive cell, 13.47 Å³ per atom, 3.64 g/cm³", "Neighbours: Ba has 12 O (6 at 2.76 and 6 at 3.44 Å). Ti has 6 O at 1.95 Å [TiO₆ octahedron]. Si has 4 O (2 at 1.62, 1 at 1.65 and 1 at 1.66 Å) [SiO₄ tetrahedron, angles 105 to 113°]. O1 has 2 Si at 1.65 and 1.66 Å (132° apart) and 2 Ba at 3.44 Å. O2 has 1 Si at 1.62 Å, 1 Ti at 1.95 Å (Si–O–Ti 137°) and 1 Ba at 2.76 Å. The shortest Si–Si distance is 3.02 Å, Ti–Si 3.32 Å, Ba–Si 3.76 Å and Ba–Ti 3.84 Å.", "Elemental O couldn't be calculated in AM05, so there is no formation energy.", "Magnetism: no moments survive from a start with parallel spins.", "Band gap (AM05): 3.27 eV, indirect, from M to Γ. The least direct gap is 3.30 eV, at M."]}, "run_times": {"this_calculation": ["VASP, AM05 single point, 2 runs (28 atoms): 82 s (18 k-points, spin-polarised, light settings) and 91 s (75 k-points) on 32 vCPUs (AMD EPYC).", "The learned potential PET-OMat, finite-difference Hessian to precondition DFT's relaxation (28 atoms): 12 s on 4 vCPUs (AMD EPYC).", "VASP, AM05 relaxation (28 atoms, 18 k-points, 4 steps): 3.3 min on 32 vCPUs (AMD EPYC).", "VASP, AM05 single point with band energies (28 atoms, 48 k-points, bands at 69 k-points): 5.5 min on 32 vCPUs (AMD EPYC).", "Together these used 6.2 vCPU-hours."]}}